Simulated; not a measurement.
{"formula": "Y2NiAlSi", "space_group": "Imm2", "property": "plasma frequency and Fermi velocity", "method": {"name": "r²SCAN", "program": "The DFT code and BoltzTraP2 26.3.1", "known_error": "In our tests on 28 metals, its plasma frequencies missed the measured ones by 13% in the median and were mostly too high, most of all in the magnets Fe and FeSn, at 1.7 and 2.6 times the measured."}, "notes": ["BoltzTraP2 interpolated the bands from 331 irreducible k-points. The sums over the Fermi surface are at 300 K, without spin–orbit coupling. The plasma frequency is Drude's, unscreened. All electrons are taken to have one mean free path λ, which isn't calculated. Correlations that make electrons heavier are left out.", "These are the figures of the magnetic order that is given, and can change much with that order."], "caution": "The crystal's structure or ground state is in some doubt; see the notes after the results.", "structure": {"cell": {"a": 4.026, "b": 8.747, "c": 5.599}, "sites": [["Y", "4d", 0, 0.2938, 0], ["Ni", "2a", 0, 0, 0.2923], ["Al", "2b", 0, 0.5, 0.5126], ["Si", "2a", 0, 0, 0.7177]], "relaxed_in": "r²SCAN", "starting_structure": "a calculated one from the Open Quantum Materials Database"}, "values": {"plasma_frequency_eV": 3.38, "rms_fermi_velocity_1e5_m_per_s": 3.88, "resistivity_times_mean_free_path_1e-16_ohm_m2": 19.2, "lowest_plasma_frequency_eV": 2.06, "highest_plasma_frequency_eV": 4.23, "resistivity_times_mean_free_path_along_best_axis_1e-16_ohm_m2": 14.7, "resistivity_times_mean_free_path_along_worst_axis_1e-16_ohm_m2": 32.7, "spin_polarisation_of_current_percent": 10}, "ground_state": {"method": "r²SCAN", "program": "dft", "energy_above_hull_meV_per_atom": 110, "magnetic_order": "ferromagnetic", "kind_of_order_is_decided_in_this_method": false}, "notes_on_the_results": {"notes": ["The plasma frequency is 4.23 eV along c, 3.47 along a and 2.06 along b, with a root mean square of 3.38.", "The resistivity times λ is 14.7 × 10⁻¹⁶ Ω m² along c, 17.5 along a and 32.7 along b, with a harmonic mean of 19.2.", "The mean plasma frequency is 2.51 eV for the majority spin and 2.26 eV for the minority spin, which add in squares. In these sums the two spins have 0.43 and 0.14 states per eV and atom, with root-mean-square velocities of 3.31 and 5.26 × 10⁵ m/s. With one relaxation time, the current's spin polarisation is 10%, in favour of the majority spin.", "The remaining notes are on the crystal's structure and ground state.", "The magnetic order is undecided, since a rougher run with opposed spins, which are slight within the atomic spheres, ended near or below parallel spins and wasn't followed up. DFT often gives a metal weak moments that the real one lacks, so this one's may not be real."]}, "run_times": {"this_property": ["r²SCAN single point with band energies, 3 runs (5 atoms, 864 k-points, spin-polarised): from 16 s (bands at 331 k-points) to 20 s (bands at 320 k-points) on 16 vCPUs (AMD EPYC), summing to 53 s.", "BoltzTraP2, band interpolation and Boltzmann transport, 2 runs (5 atoms, 8 bands): 8 s (331 irreducible k-points) and 9 s (152 irreducible k-points) on 4 vCPUs (AMD EPYC).", "Together these used 15 vCPU-minutes."]}}